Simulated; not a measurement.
{"formula": "Mn3As", "space_group": "Cmcm", "property": "electric field gradients and quadrupole couplings", "method": {"name": "r²SCAN", "program": "dft", "known_error": "In our tests on 74 crystals, none a known magnet or with a U, 83 quadrupole couplings lay typically 10% from the measured ones, but small ones can be far off, and in four salts with nearly degenerate d orbitals Fe's Mössbauer splittings were mostly 1.6 to 3 times too large."}, "notes": ["The gradients are for atoms at rest. Vzz is the tensor's principal value of largest size. A coupling is the size of eQVzz/h, for the isotope's tabulated quadrupole moment Q (Stone, IAEA, INDC(NDS)-0833, 2021). A site's number counts its element's sites in the structure's order.", "The gradients are those of the magnetic state, whose order, uneven filling of the orbitals or slight distortion can give a site a gradient or an asymmetry that the structure's symmetry forbids. Where it makes a site's atoms differ, the largest is given. An NQR line leaves out the hyperfine field of that order, which would split it.", "The remaining notes are on the crystal's structure and ground state.", "r²SCAN can give a metal moments that are too large, or that the real one lacks, and can choose the wrong order.", "r²SCAN's large moments on Mn made several metals' volumes over 5% too large in our tests."], "caution": "Some of these results are doubtful; see the notes after them.", "values": {"sites": {"Mn1": {"Vzz_1e21_V_per_m2": 2.23, "asymmetry": 0.32, "isotope": "55Mn", "quadrupole_coupling_size_MHz": 17.8, "highest_NQR_line_MHz": 5.22}, "Mn2": {"Vzz_1e21_V_per_m2": 1.77, "asymmetry": 0.16, "isotope": "55Mn", "quadrupole_coupling_size_MHz": 14.1, "highest_NQR_line_MHz": 4.2}, "Mn3": {"Vzz_1e21_V_per_m2": -2.8, "asymmetry": 0.0, "isotope": "55Mn", "quadrupole_coupling_size_MHz": 22.3, "highest_NQR_line_MHz": 6.7}, "As": {"Vzz_1e21_V_per_m2": -2.19, "asymmetry": 0.09, "Vzz_axis": "along b (towards a neighbouring Mn)", "isotope": "75As", "quadrupole_coupling_size_MHz": 16.4, "highest_NQR_line_MHz": 8.23}}}, "structure": {"cell": {"a": 3.846, "b": 16.518, "c": 3.851}, "sites": [["Mn", "4c", 0, 0.0562, 0.25], ["Mn", "4c", 0, 0.4448, 0.25], ["Mn", "4c", 0, 0.8149, 0.25], ["As", "4c", 0, 0.6613, 0.25]], "relaxed_in": "r²SCAN", "starting_structure": "a calculated one from the Materials Project"}, "ground_state": {"method": "r²SCAN", "program": "dft", "energy_above_hull_meV_per_atom": 0, "magnetic_order": "antiferromagnetic"}, "notes_on_the_results": {"notes": ["By Löwdin's projections, As's p orbital along the axis of Vzz holds 1.45 electrons, and the two across it 1.45 each on average. These counts move charge from anions to cations, so they compare only between sites with like neighbours, and to about 0.03 electron. So small an imbalance says little about the gradient.", "At Mn1, Mn2 and Mn3, a coarser mesh of k-points may change the gradient by up to a quarter, or by 0.04 × 10²¹ V/m² where it is small."]}, "run_times": {"this_property": ["r²SCAN single point with electric field gradients, 2 runs (8 atoms, spin-polarised): 2.2 min (1,600 k-points) and 3.3 min (3,264 k-points) on 16 vCPUs (AMD EPYC).", "r²SCAN single point (8 atoms, 720 k-points, spin-polarised): 50 s on 16 vCPUs (AMD EPYC).", "Together these used 1.7 vCPU-hours."]}}